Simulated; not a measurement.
{"formula": "Cu2CdGeSe4", "space_group": "I-42m", "property": "phonon spectrum", "method": {"name": "harmonic phonons by finite displacements in r²SCAN", "program": "The DFT code for the forces and phonopy 4.13 for the interpolation, with our own scripts for the force constants and sums", "known_error": "In our tests of r²SCAN on insulators without moments, the highest optical frequency at Γ, without any longitudinal shift, was typically 1.3% from the measured one (91 crystals) and the entropy at 298 K 1.2% (62), with nine in ten within about 6 and 4%, but one soft polar mode was 30% too low."}, "notes": ["The force constants are from frozen waves at 4 distinct wavevectors, on a superlattice that is at least 11 Å across.", "The sums over the modes are given whether or not the crystal survives to each temperature, and leave out anharmonicity and thermal expansion.", "An instability between the calculated wavevectors could be missed, as could a weak one to a uniform strain.", "The Debye temperature is that of a Debye spectrum with the same mean frequency, and can lie far from the usual one, which rests on the sound waves.", "The dispersion's lines are in the reciprocal axes of the conventional cell, and run from Γ up to the wave that doubles the primitive cell. A point with * is interpolated, which is least sure for the lowest branches, and can make a real mode imaginary. Without the LO–TO splitting, its longitudinal modes may be too low at ζ = 0, and any interpolated point is less sure.", "Wavevectors q are in the reciprocal axes of the conventional cell.", "The remaining notes are on the crystal's structure and ground state.", "r²SCAN puts Cu's and Ag's filled d levels too high, so such a compound's gap is typically 0.6 to 1.1 eV too narrow, and can close."], "caution": "Some of these results are doubtful; see the notes after them.", "structure": {"cell": {"a": 5.773, "c": 11.081}, "sites": [["Cu", "4d", 0, 0.5, 0.25], ["Cd", "2a", 0, 0, 0], ["Ge", "2b", 0, 0, 0.5], ["Se", "8i", 0.2307, 0.2307, 0.3648]], "relaxed_in": "r²SCAN", "starting_structure": "a calculated one from the Materials Project"}, "values": {"has_imaginary_modes": false, "highest_frequency_cm-1": 275, "optical_frequencies_at_gamma_cm-1": [47, 47, 65, 71, 90, 90, 141, 144, 144, 172, 175, 179, 179, 188, 188, 190, 193, 198, 247, 247, 264], "frequencies_at_zone_boundary_cm-1": {"q = (1/2, 1/2, 0)": [42, 43, 46, 47, 50, 57, 74, 79, 124, 133, 135, 143, 170, 171, 178, 183, 190, 190, 191, 192, 198, 249, 254, 271], "q = (1/2, 0, 1/2)": [43, 47, 59, 60, 61, 76, 82, 82, 112, 114, 136, 141, 163, 168, 179, 184, 187, 190, 193, 196, 199, 253, 256, 263], "q = (0, 0, 1)": [46, 46, 49, 49, 54, 58, 79, 79, 107, 107, 150, 150, 174, 177, 177, 186, 187, 188, 188, 188, 196, 253, 253, 275]}, "dispersion_cm-1": {"(ζ, 0, 0)": {"ζ = 0": [0, 0, 0, 47, 47, 65, 71, 90, 90, 141, 144, 144, 172, 175, 179, 179, 188, 188, 190, 193, 198, 247, 247, 264], "ζ = 1/4*": [30, 37, 49, 54, 55, 64, 73, 86, 87, 138, 139, 142, 169, 172, 179, 182, 186, 188, 193, 194, 199, 249, 252, 260], "ζ = 1/2*": [42, 51, 57, 57, 66, 77, 80, 82, 103, 126, 128, 143, 163, 168, 179, 184, 189, 189, 191, 197, 200, 253, 259, 259], "ζ = 3/4*": [46, 53, 54, 56, 57, 65, 78, 80, 113, 113, 137, 148, 167, 173, 176, 186, 189, 189, 191, 192, 197, 253, 258, 269], "ζ = 1": [46, 46, 49, 49, 54, 58, 79, 79, 107, 107, 150, 150, 174, 177, 177, 186, 187, 188, 188, 188, 196, 253, 253, 275]}, "(ζ, ζ, 0)": {"ζ = 0": [0, 0, 0, 47, 47, 65, 71, 90, 90, 141, 144, 144, 172, 175, 179, 179, 188, 188, 190, 193, 198, 247, 247, 264], "ζ = 1/8*": [22, 23, 42, 47, 51, 64, 72, 87, 89, 141, 141, 142, 172, 173, 178, 179, 187, 188, 192, 194, 199, 248, 249, 262], "ζ = 1/4*": [37, 44, 48, 51, 62, 74, 77, 78, 87, 137, 138, 143, 168, 173, 180, 180, 184, 188, 194, 197, 198, 251, 252, 262], "ζ = 3/8*": [44, 47, 47, 50, 55, 62, 71, 81, 109, 135, 137, 143, 168, 172, 179, 182, 187, 189, 193, 195, 198, 250, 253, 268], "ζ = 1/2": [42, 43, 46, 47, 50, 57, 74, 79, 124, 133, 135, 143, 170, 171, 178, 183, 190, 190, 191, 192, 198, 249, 254, 271]}, "(0, 0, ζ)": {"ζ = 0": [0, 0, 0, 47, 47, 65, 71, 90, 90, 141, 144, 144, 172, 175, 179, 179, 188, 188, 190, 193, 198, 247, 247, 264], "ζ = 1/4*": [16, 16, 28, 48, 48, 63, 70, 88, 88, 139, 145, 145, 173, 175, 179, 179, 185, 188, 188, 196, 198, 248, 248, 265], "ζ = 1/2*": [30, 30, 49, 49, 52, 59, 71, 85, 85, 134, 147, 147, 175, 177, 178, 178, 183, 188, 188, 196, 198, 250, 250, 269], "ζ = 3/4*": [41, 41, 49, 49, 55, 58, 81, 81, 87, 123, 149, 149, 174, 177, 177, 182, 185, 188, 188, 192, 197, 252, 252, 273], "ζ = 1": [46, 46, 49, 49, 54, 58, 79, 79, 107, 107, 150, 150, 174, 177, 177, 186, 187, 188, 188, 188, 196, 253, 253, 275]}}, "density_of_states": {"bin_width_cm-1": 20, "percent_of_modes": [0, 2, 18, 10, 5, 2, 8, 5, 11, 26, 0, 0, 8, 4]}, "mean_frequency_cm-1": 142, "mean_frequency_by_element_cm-1": {"Cu": 116, "Cd": 96, "Ge": 190, "Se": 155}, "debye_temperature_of_the_mean_frequency_K": 273, "widest_gap_cm-1": 46, "branch_groups": [{"branches": 12, "range_cm-1": [0, 150], "kinetic_energy_percent": {"Cu": 36, "Se": 35, "Cd": 19}}, {"branches": 9, "range_cm-1": [163, 201], "kinetic_energy_percent": {"Se": 74, "Cu": 18}}, {"branches": 3, "range_cm-1": [247, 275], "kinetic_energy_percent": {"Ge": 59, "Se": 41}}], "zero_point_energy_meV_per_atom": 26.5, "vibrational_free_energy_meV_per_atom": {"50 K": 25, "100 K": 20, "200 K": -4, "298 K": -39, "600 K": -189, "1000 K": -449}, "vibrational_entropy_J_per_K_mol_atoms": {"50 K": 6.0, "100 K": 15.3, "200 K": 29.4, "298 K": 38.7, "600 K": 55.7, "1000 K": 68.3}, "isochoric_heat_capacity_J_per_K_mol_atoms": {"50 K": 9.5, "100 K": 17.4, "200 K": 22.5, "298 K": 23.8, "600 K": 24.6, "1000 K": 24.8}, "isochoric_specific_heat_at_298_K_J_per_g_K": 0.303, "mean_on_site_force_constant_N_per_m": {"Cu": 61, "Cd": 82, "Ge": 185, "Se": 131}, "rms_displacement_along_one_axis_at_298_K_Å": {"Cu": 0.137, "Cd": 0.13, "Ge": 0.095, "Se": 0.104}, "rms_displacement_along_one_axis_at_0_K_Å": {"Cu": 0.055, "Cd": 0.047, "Ge": 0.041, "Se": 0.043}, "rms_displacement_by_axis_at_298_K_Å": {"Cu": {"c": 0.143, "perpendicular to c": 0.134}, "Cd": {"c": 0.139, "perpendicular to c": 0.125}, "Ge": {"c": 0.093, "perpendicular to c": 0.095}, "Se": {"c": 0.105, "perpendicular to c": 0.104}}}, "measured": ["Measured on Cu2CdGeSe4 (Pmn21): highest zone-centre phonon 277 cm⁻¹ (powder, 295 K, micro-Raman)."], "ground_state": {"method": "r²SCAN", "program": "dft", "energy_above_hull_meV_per_atom": 3, "magnetic_order": "none"}, "notes_on_the_results": {"notes": ["With so small a gap the electrons are smeared by 0.15 eV, as a metal's are, which can put some of them across it.", "The band gap in r²SCAN is too small for Born charges, so the LO–TO splitting is left out near Γ, and the top of each band of modes may be too low. So may the highest frequency, and any gap between the bands may be too wide or not be real.", "The zone's boundary is listed only where a wave doubles the cell. The softest mode there has 54% of its kinetic energy on Cu and 46% on Se, and moves the atoms mostly perpendicular to c. Cu moves furthest.", "The remaining notes are on the crystal's structure and ground state.", "An estimate puts this formula's other structure higher. It rests on a stored DFT result in the DFT code's r²SCAN+rVV10, shifted by a fit to the scale of the DFT code's r²SCAN. Only the shift depends on a structure that a learned potential relaxed."]}, "run_times": {"this_property": ["r²SCAN single point (8 atoms, 576 k-points): 28 s on 4 vCPUs (AMD EPYC).", "r²SCAN single point, 34 runs: from 25 s (8 atoms, 576 k-points) to 86 s (16 atoms, 288 k-points) on 16 vCPUs (AMD EPYC), summing to 34 min.", "phonopy, phonon spectrum and thermal properties from given force constants (8 atoms): 2 s on 4 vCPUs (Intel Xeon).", "phonopy, phonon density of states from given force constants (8 atoms): 2 s on 4 vCPUs (AMD EPYC).", "phonopy, phonon dispersion from given force constants (8 atoms): 2 s on 4 vCPUs (AMD EPYC).", "Together these used 9.0 vCPU-hours."]}}